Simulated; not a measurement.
{"material": "BiScO₃/SrHfO₃ on SrHfO₃(001)", "family": "junctions of perovskite oxides", "design": {"substrate": "SrHfO3", "face": "001", "first": "BiScO3", "second": "SrHfO3"}, "junction": "BiScO₃/SrHfO₃ on SrHfO₃(001)", "structure": "perovskite", "substrate": "SrHfO₃", "face": "(001)", "method": {"program": "dft", "version": "0.2.0 for most permittivities and relaxations of superlattices", "settings": "PAW at 520 eV. Each layer is relaxed in r²SCAN as a strained bulk crystal. Its band edges are those of a dielectric-dependent hybrid, which is PBE0 with its share of exact exchange set once to the inverse of the layer's electronic permittivity in r²SCAN. r²SCAN adds the shifts from a finer k-mesh and from spin–orbit coupling. The potentials at the atoms of an r²SCAN superlattice line up the two layers, whose middles are held while the interfaces relax, and the barriers are the mean of its two interfaces'."}, "check_against_measurements": {"summary": "The barrier for holes was compared with five measured junctions (Schafranek et al., 2011; Treske et al., 2015; Baniecki et al., 2017; Kim et al., 2019; Hoffmann et al., 2026), which are too few for a verdict. Two of the five are photoemission values that their authors think 0.3 and 0.4 eV too small, and two more junctions were left out since laboratories disagree. Its mean error was 0.58 eV in a value, more than the measured values' mean size of 0.34 eV, and 0.43 eV in a change between two junctions, which beats predicting no change (0.73 eV) only through one of the five. Two barriers calculated as 1.1 eV were measured as 0.16 and 0.30 eV, and one calculated as −0.54 eV as 0.15 eV. HSE06, which hadn't been chosen beforehand, did better on the same five, with 0.37 eV in a value and 0.16 eV in a change. The barrier for electrons did worse than predicting no change, with a mean error of 1.2 eV on six junctions, whose values were derived from valence offsets and gaps, or from tunnelling fits that their authors call underestimates (Kim et al., 2017 and 2019; Cho et al., 2021). Alloys and the gaps are unchecked.", "properties": {"barrier for holes": {"bar": "missed, with too few cases, an error in a change of 0.43 eV, against a bar of 0.35 and 0.73 for predicting no change, and an error in a value of 0.58 eV, against a bar of 0.17", "least_change_taken_as_resolved": "0.75 eV"}}, "failed": {"barrier for electrons": "an error in a change of 0.83 eV, against a bar of 0.13 and 0.27 for predicting no change"}}, "warnings": "An alloy is one small ordered cell, the interfaces are undoped, and the atoms don't vibrate. Whether a layer could be grown, or would relax its strain, separate or take another structure, is untested. Each bulk layer keeps a centre of inversion, so a ferroelectric is calculated unpolarised. The superlattice's free planes can polarise. In five junctions with a titanate, barring their moves in the plane changed the r²SCAN line-up by up to 0.05 eV. Relaxed in the DFT code's r²SCAN, eleven alloys' lattice constants lay from 0.1% below to 0.8% above the interpolated ones, so an alloy's strains can be out by that much. Two B cations in equal amounts are in rock-salt order, whose gap may be far from a random alloy's. The layers share an AO plane at one interface and a BO₂ plane at the other, and the barriers are the mean of the two. Those planes leave no charge even where the cations' valences differ, so any electron gas is left out.", "definitions": "The barrier for electrons is the second layer's conduction edge less the first's, and that for holes is the first's valence edge less the second's. Of the four methods, the last is the result, and the only one that the check against measurements speaks of. The substrate only sets the lattice in the plane. Strain is positive under tension, against a lattice that in an alloy is interpolated linearly between calculated ones.", "barriers_from_the_first_layer_into_the_second_eV": {"r²SCAN": {"electrons": 1.024, "holes": 0.534}, "HSE06": {"electrons": 1.166, "holes": 0.843}, "dielectric-dependent hybrid": {"electrons": 1.411, "holes": 1.195}, "that hybrid with spin–orbit coupling": {"electrons": 1.878, "holes": 1.117}}, "calculated_alignment": "straddling (type I)", "layers": [{"material": "BiScO₃", "is_an_ordered_model_of_an_alloy": false, "strains_along_the_cell_vectors_in_the_plane_percent": [1.46, 1.46], "principal_strains_in_the_plane_percent": [1.46, 1.46], "strain_along_the_growth_percent": -1.39, "mean_bonds_A": {"Sc–O": 2.135}, "mean_B_O_B_angles_degrees": {"in the plane": 143.9, "across the plane": 141.1}, "electronic_permittivity_r2scan": 6.05, "share_of_exact_exchange": 0.165, "orbitals_of_the_edges_r2scan": {"valence": {"O 2p": 0.744, "Sc 3d": 0.031, "Bi 6s": 0.185, "Bi 6p": 0.031}, "conduction": {"O 2s": 0.136, "O 2p": 0.127, "Sc 3s": 0.005, "Sc 4s": 0.017, "Sc 3d": 0.186, "Bi 6p": 0.529}}, "gap_eV": {"r²SCAN": 3.204, "HSE06": 3.832, "dielectric-dependent hybrid": 3.935, "that hybrid with spin–orbit coupling": 3.441}, "structure_before_relaxing_A": {"symbols": ["O", "O", "O", "O", "O", "O", "O", "O", "O", "O", "O", "O", "Sc", "Sc", "Sc", "Sc", "Bi", "Bi", "Bi", "Bi"], "cell": [[5.78, 0.0, 0.0], [0.0, 5.78, 0.0], [0.0, 0.0, 7.987381]], "positions": [[1.3005, 1.5895, -0.199679], [4.1905, 1.3005, 0.199679], [1.5895, 4.4795, -0.199679], [4.4795, 4.1905, 0.199679], [0.289008, 0.0, 1.996845], [2.600992, 2.89, 1.996845], [1.3005, 1.5895, 4.193369], [4.1905, 1.3005, 3.794011], [1.5895, 4.4795, 4.193369], [4.4795, 4.1905, 3.794011], [-0.289008, 0.0, 5.990536], [3.179008, 2.89, 5.990536], [0.0, 0.0, 0.0], [2.89, 2.89, 0.0], [0.0, 0.0, 3.99369], [2.89, 2.89, 3.99369], [2.89, 0.0, 1.996845], [0.0, 2.89, 1.996845], [2.89, 0.0, 5.990536], [0.0, 2.89, 5.990536]]}, "structure_after_relaxing_A": {"symbols": ["O", "O", "O", "O", "O", "O", "O", "O", "O", "O", "O", "O", "Sc", "Sc", "Sc", "Sc", "Bi", "Bi", "Bi", "Bi"], "cell": [[5.78, 0.0, 0.0], [0.0, 5.78, 0.0], [0.0, 0.0, 7.945381]], "positions": [[1.080166, 1.782989, 7.50287], [3.970166, 1.107011, 0.442511], [1.809834, 4.672989, 7.50287], [4.699834, 3.997011, 0.442511], [0.676996, 0.186644, 1.986345], [2.213004, 3.076644, 1.986345], [1.080166, 1.782989, 4.415202], [3.970166, 1.107011, 3.530179], [1.809834, 4.672989, 4.415202], [4.699834, 3.997011, 3.530179], [5.103004, -0.186644, 5.959036], [3.566996, 2.703356, 5.959036], [-0.0, -0.0, 0.0], [2.89, 2.89, 0.0], [0.0, -0.0, 3.97269], [2.89, 2.89, 3.97269], [2.925793, -0.195962, 1.986345], [-0.035793, 2.694038, 1.986345], [2.854207, 0.195962, 5.959036], [0.035793, 3.085962, 5.959036]]}}, {"material": "SrHfO₃", "is_an_ordered_model_of_an_alloy": false, "strains_along_the_cell_vectors_in_the_plane_percent": [0.0, 0.0], "principal_strains_in_the_plane_percent": [0.0, 0.0], "strain_along_the_growth_percent": -0.1, "mean_bonds_A": {"Hf–O": 2.082}, "mean_B_O_B_angles_degrees": {"in the plane": 158.0, "across the plane": 157.3}, "electronic_permittivity_r2scan": 4.08, "share_of_exact_exchange": 0.245, "orbitals_of_the_edges_r2scan": {"valence": {"O 2p": 0.979, "Hf 5p": 0.009, "Hf 4f": 0.009}, "conduction": {"O 2p": 0.023, "Hf 5d": 0.977}}, "gap_eV": {"r²SCAN": 4.762, "HSE06": 5.842, "dielectric-dependent hybrid": 6.542, "that hybrid with spin–orbit coupling": 6.437}, "structure_before_relaxing_A": {"symbols": ["O", "O", "O", "O", "O", "O", "O", "O", "O", "O", "O", "O", "Hf", "Hf", "Hf", "Hf", "Sr", "Sr", "Sr", "Sr"], "cell": [[5.78, 0.0, 0.0], [0.0, 5.78, 0.0], [0.0, 0.0, 8.174]], "positions": [[1.3005, 1.5895, -0.204354], [4.1905, 1.3005, 0.204354], [1.5895, 4.4795, -0.204354], [4.4795, 4.1905, 0.204354], [0.288995, 0.0, 2.0435], [2.601005, 2.89, 2.0435], [1.3005, 1.5895, 4.291354], [4.1905, 1.3005, 3.882646], [1.5895, 4.4795, 4.291354], [4.4795, 4.1905, 3.882646], [-0.288995, 0.0, 6.1305], [3.178995, 2.89, 6.1305], [0.0, 0.0, 0.0], [2.89, 2.89, 0.0], [0.0, 0.0, 4.087], [2.89, 2.89, 4.087], [2.89, 0.0, 2.0435], [0.0, 2.89, 2.0435], [2.89, 0.0, 6.1305], [0.0, 2.89, 6.1305]]}, "structure_after_relaxing_A": {"symbols": ["O", "O", "O", "O", "O", "O", "O", "O", "O", "O", "O", "O", "Hf", "Hf", "Hf", "Hf", "Sr", "Sr", "Sr", "Sr"], "cell": [[5.78, 0.0, 0.0], [0.0, 5.78, 0.0], [0.0, 0.0, 8.165971]], "positions": [[1.258834, 1.631939, 7.868337], [4.148834, 1.258061, 0.297634], [1.631166, 4.521939, 7.868337], [4.521166, 4.148061, 0.297634], [0.401186, 0.085236, 2.041493], [2.488814, 2.975236, 2.041493], [1.258834, 1.631939, 4.380619], [4.148834, 1.258061, 3.785352], [1.631166, 4.521939, 4.380619], [4.521166, 4.148061, 3.785352], [5.378814, -0.085236, 6.124478], [3.291186, 2.804764, 6.124478], [0.0, -0.0, 0.0], [2.89, 2.89, 0.0], [0.0, -0.0, 4.082985], [2.89, 2.89, 4.082985], [2.920669, -0.14694, 2.041493], [-0.030669, 2.74306, 2.041493], [2.859331, 0.14694, 6.124478], [0.030669, 3.03694, 6.124478]]}}], "superlattice": {"thicknesses_A": {"BiScO₃": 21.8, "SrHfO₃": 26.5}, "atoms_held": [1, 3, 6, 8, 11, 14, 17, 20, 23, 26, 29, 31, 34, 36, 39, 42, 45, 48, 51, 53, 56, 59, 63, 66, 70, 73, 76, 79, 82, 85, 89, 92, 95, 98, 102, 105, 108, 111, 115, 118], "structure_before_relaxing_A": {"symbols": ["O", "O", "O", "O", "O", "O", "O", "O", "O", "O", "O", "O", "O", "O", "O", "O", "O", "O", "O", "O", "O", "O", "O", "O", "O", "O", "O", "O", "O", "O", "O", "O", "O", "Sc", "Sc", "Sc", "Sc", "Sc", "Sc", "Sc", "Sc", "Sc", "Sc", "Sc", "Bi", "Bi", "Bi", "Bi", "Bi", "Bi", "Bi", "Bi", "Bi", "Bi", "Bi", "O", "O", "O", "O", "O", "O", "O", "O", "O", "O", "O", "O", "O", "O", "O", "O", "O", "O", "O", "O", "O", "O", "O", "O", "O", "O", "O", "O", "O", "O", "O", "O", "O", "O", "O", "O", "O", "O", "O", "Hf", "Hf", "Hf", "Hf", "Hf", "Hf", "Hf", "Hf", "Hf", "Hf", "Hf", "Hf", "Hf", "Sr", "Sr", "Sr", "Sr", "Sr", "Sr", "Sr", "Sr", "Sr", "Sr", "Sr", "Sr", "Sr"], "cell": [[5.78, 0.0, 0.0], [0.0, 5.78, 0.0], [0.0, 0.0, 48.389204]], "positions": [[1.080166, 1.782989, 47.946693], [1.080166, 1.782989, 7.50287], [1.080166, 1.782989, 15.448251], [3.970166, 1.107011, 8.387892], [3.970166, 1.107011, 16.333273], [1.809834, 4.672989, 47.946693], [1.809834, 4.672989, 7.50287], [1.809834, 4.672989, 15.448251], [4.699834, 3.997011, 8.387892], [4.699834, 3.997011, 16.333273], [0.676996, 0.186644, 1.986345], [0.676996, 0.186644, 9.931726], [0.676996, 0.186644, 17.877107], [2.213004, 3.076644, 1.986345], [2.213004, 3.076644, 9.931726], [2.213004, 3.076644, 17.877107], [1.080166, 1.782989, 4.415202], [1.080166, 1.782989, 12.360583], [1.080166, 1.782989, 20.305964], [3.970166, 1.107011, 3.530179], [3.970166, 1.107011, 11.47556], [3.970166, 1.107011, 19.420941], [1.809834, 4.672989, 4.415202], [1.809834, 4.672989, 12.360583], [1.809834, 4.672989, 20.305964], [4.699834, 3.997011, 3.530179], [4.699834, 3.997011, 11.47556], [4.699834, 3.997011, 19.420941], [5.103004, 5.593356, 5.959036], [5.103004, 5.593356, 13.904417], [3.566996, 2.703356, 5.959036], [3.566996, 2.703356, 13.904417], [3.566996, 2.703356, 21.849798], [0.0, 0.0, 0.0], [0.0, 0.0, 7.945381], [0.0, 0.0, 15.890762], [2.89, 2.89, 7.945381], [2.89, 2.89, 15.890762], [0.0, 0.0, 3.97269], [0.0, 0.0, 11.918071], [0.0, 0.0, 19.863452], [2.89, 2.89, 3.97269], [2.89, 2.89, 11.918071], [2.89, 2.89, 19.863452], [2.925793, 5.584038, 1.986345], [2.925793, 5.584038, 9.931726], [2.925793, 5.584038, 17.877107], [5.744207, 2.694038, 1.986345], [5.744207, 2.694038, 9.931726], [5.744207, 2.694038, 17.877107], [2.854207, 0.195962, 5.959036], [2.854207, 0.195962, 13.904417], [0.035793, 3.085962, 5.959036], [0.035793, 3.085962, 13.904417], [0.035793, 3.085962, 21.849798], [1.258834, 1.631939, 23.593657], [1.258834, 1.631939, 31.759628], [1.258834, 1.631939, 39.925599], [4.148834, 1.258061, 24.188925], [4.148834, 1.258061, 32.354896], [4.148834, 1.258061, 40.520867], [4.148834, 1.258061, 0.297634], [1.631166, 4.521939, 23.593657], [1.631166, 4.521939, 31.759628], [1.631166, 4.521939, 39.925599], [4.521166, 4.148061, 24.188925], [4.521166, 4.148061, 32.354896], [4.521166, 4.148061, 40.520867], [4.521166, 4.148061, 0.297634], [0.401186, 0.085236, 25.932784], [0.401186, 0.085236, 34.098755], [0.401186, 0.085236, 42.264726], [2.488814, 2.975236, 25.932784], [2.488814, 2.975236, 34.098755], [2.488814, 2.975236, 42.264726], [1.258834, 1.631939, 28.27191], [1.258834, 1.631939, 36.437881], [1.258834, 1.631939, 44.603852], [4.148834, 1.258061, 27.676643], [4.148834, 1.258061, 35.842614], [4.148834, 1.258061, 44.008585], [1.631166, 4.521939, 28.27191], [1.631166, 4.521939, 36.437881], [1.631166, 4.521939, 44.603852], [4.521166, 4.148061, 27.676643], [4.521166, 4.148061, 35.842614], [4.521166, 4.148061, 44.008585], [5.378814, 5.694764, 21.849798], [5.378814, 5.694764, 30.015769], [5.378814, 5.694764, 38.18174], [5.378814, 5.694764, 46.347711], [3.291186, 2.804764, 30.015769], [3.291186, 2.804764, 38.18174], [3.291186, 2.804764, 46.347711], [0.0, 0.0, 23.891291], [0.0, 0.0, 32.057262], [0.0, 0.0, 40.223233], [2.89, 2.89, 23.891291], [2.89, 2.89, 32.057262], [2.89, 2.89, 40.223233], [2.89, 2.89, 0.0], [0.0, 0.0, 27.974276], [0.0, 0.0, 36.140247], [0.0, 0.0, 44.306218], [2.89, 2.89, 27.974276], [2.89, 2.89, 36.140247], [2.89, 2.89, 44.306218], [2.920669, 5.63306, 25.932784], [2.920669, 5.63306, 34.098755], [2.920669, 5.63306, 42.264726], [5.749331, 2.74306, 25.932784], [5.749331, 2.74306, 34.098755], [5.749331, 2.74306, 42.264726], [2.859331, 0.14694, 21.849798], [2.859331, 0.14694, 30.015769], [2.859331, 0.14694, 38.18174], [2.859331, 0.14694, 46.347711], [0.030669, 3.03694, 30.015769], [0.030669, 3.03694, 38.18174], [0.030669, 3.03694, 46.347711]]}, "structure_after_relaxing_A": {"symbols": ["O", "O", "O", "O", "O", "O", "O", "O", "O", "O", "O", "O", "O", "O", "O", "O", "O", "O", "O", "O", "O", "O", "O", "O", "O", "O", "O", "O", "O", "O", "O", "O", "O", "Sc", "Sc", "Sc", "Sc", "Sc", "Sc", "Sc", "Sc", "Sc", "Sc", "Sc", "Bi", "Bi", "Bi", "Bi", "Bi", "Bi", "Bi", "Bi", "Bi", "Bi", "Bi", "O", "O", "O", "O", "O", "O", "O", "O", "O", "O", "O", "O", "O", "O", "O", "O", "O", "O", "O", "O", "O", "O", "O", "O", "O", "O", "O", "O", "O", "O", "O", "O", "O", "O", "O", "O", "O", "O", "O", "Hf", "Hf", "Hf", "Hf", "Hf", "Hf", "Hf", "Hf", "Hf", "Hf", "Hf", "Hf", "Hf", "Sr", "Sr", "Sr", "Sr", "Sr", "Sr", "Sr", "Sr", "Sr", "Sr", "Sr", "Sr", "Sr"], "cell": [[5.78, 0.0, 0.0], [0.0, 5.78, 0.0], [0.0, 0.0, 48.389204]], "positions": [[1.195471, 1.70954, 48.043444], [1.080166, 1.782989, 7.50287], [1.05296, 1.7964, 15.463495], [3.970166, 1.107011, 8.387892], [3.947108, 1.09475, 16.331285], [1.737302, 4.584688, 48.04881], [1.809834, 4.672989, 7.50287], [1.795402, 4.672654, 15.43983], [4.699834, 3.997011, 8.387892], [4.686403, 4.009946, 16.353113], [0.666784, 0.205601, 2.007049], [0.676996, 0.186644, 9.931726], [0.670519, 0.244174, 17.855785], [2.245832, 3.04744, 1.998628], [2.213004, 3.076644, 9.931726], [2.229218, 3.022999, 17.856385], [1.081592, 1.784641, 4.414479], [1.080166, 1.782989, 12.360583], [1.070179, 1.768534, 20.225317], [3.988908, 1.119233, 3.503965], [3.970166, 1.107011, 11.47556], [3.939721, 1.061472, 19.440678], [1.82284, 4.677853, 4.408722], [1.809834, 4.672989, 12.360583], [1.642222, 4.54704, 20.265687], [4.706408, 3.986742, 3.529595], [4.699834, 3.997011, 11.47556], [4.739691, 3.910173, 19.610306], [5.098763, 5.59695, 5.960636], [5.103004, 5.593356, 13.904417], [3.571873, 2.697671, 5.961979], [3.566996, 2.703356, 13.904417], [3.455628, 2.776559, 21.866339], [0.047649, -0.013178, -0.046512], [0.0, 0.0, 7.945381], [-0.011902, -0.016491, 15.878019], [2.89, 2.89, 7.945381], [2.906372, 2.90971, 15.890856], [0.000737, -0.009755, 3.969133], [0.0, 0.0, 11.918071], [0.018009, 0.021376, 19.873785], [2.902246, 2.897631, 3.978088], [2.89, 2.89, 11.918071], [2.827946, 2.887077, 19.87887], [2.913614, 5.612766, 1.967333], [2.925793, 5.584038, 9.931726], [2.922207, 5.630397, 17.874319], [5.730976, 2.660684, 1.966361], [5.744207, 2.694038, 9.931726], [5.810972, 2.639597, 17.891988], [2.853078, 0.195841, 5.962955], [2.854207, 0.195962, 13.904417], [0.038876, 3.079248, 5.950026], [0.035793, 3.085962, 13.904417], [-0.044916, 3.246325, 21.638621], [1.302686, 1.608352, 23.562036], [1.258834, 1.631939, 31.759628], [1.258524, 1.633179, 39.926948], [4.177684, 1.285104, 24.236848], [4.148834, 1.258061, 32.354896], [4.147916, 1.260865, 40.520024], [4.007893, 1.149989, 0.42397], [1.63983, 4.527859, 23.614579], [1.631166, 4.521939, 31.759628], [1.630559, 4.522953, 39.927695], [4.487781, 4.196808, 24.270092], [4.521166, 4.148061, 32.354896], [4.518452, 4.149856, 40.520534], [4.635439, 3.992313, 0.394356], [0.421999, 0.097351, 25.94331], [0.401186, 0.085236, 34.098755], [0.397959, 0.086519, 42.265706], [2.480661, 2.956958, 25.938683], [2.488814, 2.975236, 34.098755], [2.486922, 2.974131, 42.264055], [1.271717, 1.625955, 28.292084], [1.258834, 1.631939, 36.437881], [1.263515, 1.633852, 44.60328], [4.1629, 1.269888, 27.685226], [4.148834, 1.258061, 35.842614], [4.149158, 1.267247, 44.001498], [1.628366, 4.51681, 28.278792], [1.631166, 4.521939, 36.437881], [1.627772, 4.519251, 44.602072], [4.516737, 4.159647, 27.677923], [4.521166, 4.148061, 35.842614], [4.51295, 4.154073, 44.000598], [5.310965, 5.564799, 21.877065], [5.378641, 5.693948, 30.019787], [5.378814, 5.694764, 38.18174], [5.353291, 5.671913, 46.344093], [3.29598, 2.808628, 30.019936], [3.291186, 2.804764, 38.18174], [3.315081, 2.783202, 46.356008], [-7.1e-05, 0.018135, 23.918657], [0.0, 0.0, 32.057262], [-0.000991, 0.001303, 40.22577], [2.896726, 2.902208, 23.910073], [2.89, 2.89, 32.057262], [2.889731, 2.89157, 40.217847], [2.834992, 2.891265, -0.039848], [0.005816, 0.005009, 27.980884], [0.0, 0.0, 36.140247], [-0.007206, 0.008526, 44.319965], [2.892237, 2.891668, 27.979478], [2.89, 2.89, 36.140247], [2.888043, 2.89683, 44.291308], [2.932541, 5.64164, 25.943655], [2.920669, 5.63306, 34.098755], [2.916499, 5.638337, 42.258933], [5.745267, 2.757923, 25.932288], [5.749331, 2.74306, 34.098755], [5.747168, 2.745233, 42.26041], [2.835746, 0.198681, 21.896571], [2.861393, 0.146994, 30.017357], [2.859331, 0.14694, 38.18174], [2.860943, 0.172104, 46.311282], [0.032116, 3.037961, 30.016703], [0.030669, 3.03694, 38.18174], [0.026573, 3.075709, 46.320613]]}}, "run_times": ["r²SCAN relaxation of a strained layer in the DFT code, 4 runs (20 atoms): 45 to 96 s each on 16 vCPUs (Intel Xeon).", "r²SCAN bands and permittivity of a strained layer in the DFT code, 2 runs (20 atoms): 124 to 141 s each on 16 vCPUs (Intel Xeon).", "r²SCAN, HSE06, dielectric-dependent hybrid and spin–orbit levels of a strained layer in the DFT code, 2 runs (20 atoms): 133 to 177 s each on 16 vCPUs (AMD EPYC).", "r²SCAN relaxation of the superlattice (120 atoms): 360 s on 16 vCPUs (Intel Xeon)."]}